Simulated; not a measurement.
{"formula": "LaYbO3", "space_group": "Pnma", "property": "phonon spectrum", "method": {"name": "harmonic phonons by finite displacements in r²SCAN", "program": "The DFT code for the forces and phonopy 4.13 for the interpolation, with our own scripts for the force constants and sums", "known_error": "Our tests against measurement had no spectrum whose electrons changed their state."}, "notes": ["Wavevectors q are in the reciprocal axes of the conventional cell.", "The values leave out spin–orbit coupling.", "The remaining notes are on the crystal's structure and ground state.", "r²SCAN binds trivalent Yb too weakly, by about 0.6 eV for each Yb atom beyond its usual error, and divalent YbCl₂ by 0.4, in our tests against measurement. It also puts Yb's filled 4f levels too high, which narrows the gap of a compound of divalent Yb or closes it.", "Beside the open 4f shell of trivalent Ce, Eu or Yb, the gap in r²SCAN usually opens at the 4f levels, and was 4 to 8 times too narrow in our tests on five oxides.", "With spin–orbit coupling a gap in r²SCAN is usually too narrow, so it needn't be nearer the real one than the gap without.", "r²SCAN can choose the wrong magnetic order, or give one to a crystal that really has none."], "caution": "Some of these results are doubtful; see the notes after them.", "structure": {"cell": {"a": 6.016, "b": 8.407, "c": 5.834}, "sites": [["La", "4c", 0.0491, 0.25, 0.4845], ["Yb", "4a", 0, 0, 0], ["O", "4c", 0.4452, 0.25, 0.6224], ["O", "8d", 0.1975, 0.5658, 0.6967]], "relaxed_in": "r²SCAN", "starting_structure": "a calculated one from the Materials Project"}, "values": {"has_imaginary_modes": null, "highest_frequency_cm-1": null, "mean_frequency_cm-1": null, "zero_point_energy_meV_per_atom": null, "vibrational_entropy_J_per_K_mol_atoms": null, "isochoric_heat_capacity_J_per_K_mol_atoms": null}, "ground_state": {"method": "r²SCAN", "program": "dft", "energy_above_hull_meV_per_atom": 0, "magnetic_order": "ferromagnetic", "kind_of_order_is_decided_in_this_method": false}, "notes_on_the_results": {"notes": ["The spectrum isn't settled, since shifts of the atoms by about 0.003 Å changed the energy or the moments by more than harmonic forces allow.", "So the following numbers, which the forces give all the same, don't count as values. They may be far off, and show neither that the crystal is stable nor that it would distort. They were found by frozen waves at 8 distinct wavevectors, interpolated by phonopy from a superlattice that is at least 11 Å across. The lowest mode is 82i cm⁻¹ at Γ.", "At Γ the optical modes are at 82i, 75, 78, 82, 86, 87, 88, 105, 106, 112, 114, 119, 127, 135, 138, 143, 154, 165, 166, 178, 185, 186, 198, 202, 207, 219, 220, 226, 242, 243, 253, 294, 296, 297, 299, 305, 325, 337, 365, 395, 399, 411, 424, 428, 429, 436, 438, 445, 452, 457, 464, 465, 482, 486, 559, 606 and 614 cm⁻¹. That is without the field of a longitudinal wave, which raises no mode above the highest. No mode elsewhere is higher.", "On the zone's boundary, where a wave doubles the cell, the lowest mode at each point is 14i cm⁻¹ at q = (1/2, 0, 0), 40 cm⁻¹ at q = (1/2, 0, 1/2), 47 cm⁻¹ at q = (0, 0, 1/2), 55 cm⁻¹ at q = (0, 1/2, 0), 60 cm⁻¹ at q = (1/2, 1/2, 0), 62 cm⁻¹ at q = (0, 1/2, 1/2) and 76 cm⁻¹ at q = (1/2, 1/2, 1/2).", "With every imaginary mode, which is 0.2% of all, taken as a real one of the same size, the sums over the zone give a mean frequency of 268 cm⁻¹, a zero-point energy of 49.8 meV per atom, and at 298 K an entropy of 25.9 and a heat capacity of 21.1 J/(K·mol of atoms).", "The remaining notes are on the crystal's structure and ground state.", "The magnetic order is undecided, since the lowest states are too close to rank with confidence.", "The gap depends on the order: in r²SCAN and on the same k-points, another state, with opposed spins and no net moment, has a gap that is 0.10 eV wider."]}, "run_times": {"this_property": ["r²SCAN single point, 7 runs (spin-polarised): from 3.6 min (20 atoms, 192 k-points) to 60 min (40 atoms, 96 k-points) on 16 vCPUs (AMD EPYC), summing to 3.0 h.", "r²SCAN single point, 74 runs (spin-polarised): from 7.3 min (20 atoms, 192 k-points) to 1.9 h (40 atoms, 96 k-points) on 32 vCPUs, summing to 48 h.", "r²SCAN single point, with its SCF unconverged, 128 runs (spin-polarised): from 11 min (20 atoms, 192 k-points) to 1.9 h (40 atoms, 96 k-points) on 16 vCPUs, summing to 101 h.", "PBEsol+U single point, 4 runs (20 atoms, spin-polarised): from 18 s (24 k-points, light settings) to 1.7 min (36 k-points) on 4 vCPUs (AMD EPYC), summing to 3.4 min.", "PBEsol+U single point (20 atoms, 150 k-points, spin-polarised): 41 s on 16 vCPUs (AMD EPYC).", "PBEsol+U search for the lowest filling of the orbitals, 2 runs (20 atoms, 8 k-points, spin-polarised, light settings): 20 s to 3.5 min each on 4 vCPUs (AMD EPYC).", "PBEsol+U relaxation (20 atoms, 36 k-points, spin-polarised, 7 steps): 97 s on 16 vCPUs (AMD EPYC).", "PBEsol+U single point with band energies, 2 runs (20 atoms, 150 k-points, spin-polarised): 57 s (bands at 11 k-points) and 67 s (bands at 72 k-points) on 16 vCPUs (AMD EPYC).", "PBEsol+U DFPT permittivity and Born charges with their ground state (20 atoms, 72 k-points, spin-polarised): 5.8 min on 16 vCPUs (AMD EPYC).", "phonopy, phonon spectrum and thermal properties from given force constants (20 atoms): 4 s on 4 vCPUs (AMD EPYC).", "Together these used 3220 vCPU-hours."]}}